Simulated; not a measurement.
{"formula": "CaFeSi2", "space_group": "P2_1/m", "property": "electric field gradients and quadrupole couplings", "method": {"name": "r²SCAN", "program": "dft", "known_error": "In our tests on 74 crystals, none a known magnet or with a U, 83 quadrupole couplings lay typically 10% from the measured ones, but small ones can be far off, and in four salts with nearly degenerate d orbitals Fe's Mössbauer splittings were mostly 1.6 to 3 times too large."}, "notes": ["The gradients are for atoms at rest. Vzz is the tensor's principal value of largest size. A coupling is the size of eQVzz/h, for the isotope's tabulated quadrupole moment Q (Stone, IAEA, INDC(NDS)-0833, 2021). A site's number counts its element's sites in the structure's order.", "The gradients are those of the magnetic state, whose order, uneven filling of the orbitals or slight distortion can give a site a gradient or an asymmetry that the structure's symmetry forbids. Where it makes a site's atoms differ, the largest is given. An NQR line leaves out the hyperfine field of that order, which would split it.", "The remaining notes are on the crystal's structure and ground state.", "r²SCAN puts the magnetic metals Cr, Fe and Co too low in energy beside many of their compounds, so one that has been made can seem unstable, most of all where that element is among its competing phases.", "r²SCAN can give a metal moments that are too large, or that the real one lacks, and can choose the wrong order."], "caution": "Some of these results are doubtful; see the notes after them.", "structure": {"cell": {"a": 4.464, "b": 3.803, "c": 8.22, "beta": 100.35}, "sites": [["Ca", "2e", 0.0717, 0.25, 0.1959], ["Fe", "2e", 0.3856, 0.25, 0.6135], ["Si", "2e", 0.4692, 0.25, 0.9096], ["Si", "2e", 0.8446, 0.25, 0.5243]], "relaxed_in": "r²SCAN", "starting_structure": "a calculated one from the Alexandria database"}, "values": {"sites": {"Ca": {"Vzz_1e21_V_per_m2": 0.49, "asymmetry": 0.94, "Vzz_axis": "at 44° to its shortest bond (to Si)", "isotope": "43Ca", "quadrupole_coupling_size_MHz": 0.483, "highest_NQR_line_MHz": 0.094}, "Fe": {"Vzz_1e21_V_per_m2": -5.67, "asymmetry": 0.56}, "Si1": {"Vzz_1e21_V_per_m2": -1.87, "asymmetry": 0.93}, "Si2": {"Vzz_1e21_V_per_m2": -2.25, "asymmetry": 0.26}}}, "ground_state": {"method": "r²SCAN", "program": "dft", "energy_above_hull_meV_per_atom": 41, "magnetic_order": "antiferromagnetic"}, "notes_on_the_results": {"notes": ["At Fe, Si1 and Si2, a coarser mesh of k-points may change the gradient by up to a quarter, or by 0.04 × 10²¹ V/m² where it is small.", "Where the asymmetry is near 1, Vzz's sign and axis say little."]}, "run_times": {"this_property": ["r²SCAN single point with electric field gradients, 2 runs (16 atoms, spin-polarised): 30 s (330 k-points) and 64 s (700 k-points) on 16 vCPUs (AMD EPYC)."]}}